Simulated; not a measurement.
{"formula": "Ca2LaMg5", "space_group": "I4/mmm", "property": "plasma frequency and Fermi velocity", "method": {"name": "r²SCAN", "program": "The DFT code and BoltzTraP2 26.3.1", "known_error": "In our tests on 28 metals, its plasma frequencies missed the measured ones by 13% in the median and were mostly too high, most of all in the magnets Fe and FeSn, at 1.7 and 2.6 times the measured."}, "notes": ["BoltzTraP2 interpolated the bands from 556 irreducible k-points. The sums over the Fermi surface are at 300 K, without spin–orbit coupling. The plasma frequency is Drude's, unscreened. All electrons are taken to have one mean free path λ, which isn't calculated. Correlations that make electrons heavier are left out."], "structure": {"cell": {"a": 5.486, "c": 15.358}, "sites": [["Ca", "4e", 0, 0, 0.2571], ["La", "2a", 0, 0, 0], ["Mg", "2b", 0, 0, 0.5], ["Mg", "8g", 0, 0.5, 0.1185]], "relaxed_in": "r²SCAN", "starting_structure": "a calculated one from the Alexandria database"}, "values": {"plasma_frequency_eV": 3.06, "rms_fermi_velocity_1e5_m_per_s": 4.22, "resistivity_times_mean_free_path_1e-16_ohm_m2": 24.1, "lowest_plasma_frequency_eV": 2.91, "highest_plasma_frequency_eV": 3.13, "resistivity_times_mean_free_path_along_best_axis_1e-16_ohm_m2": 23.6, "resistivity_times_mean_free_path_along_worst_axis_1e-16_ohm_m2": 25.1}, "ground_state": {"method": "r²SCAN", "program": "dft", "energy_above_hull_meV_per_atom": 51, "magnetic_order": "none"}, "notes_on_the_results": {"notes": ["The plasma frequency is 3.13 eV in the ab plane and 2.91 along c, with a root mean square of 3.06. On their own k-mesh, these sums have 0.58 states per eV and atom at the Fermi level.", "The resistivity times λ is 23.6 × 10⁻¹⁶ Ω m² in the ab plane and 25.1 along c, with a harmonic mean of 24.1."]}, "run_times": {"this_property": ["r²SCAN single point with band energies, 2 runs (8 atoms, 200 k-points): 9 s (bands at 38 k-points) and 12 s (bands at 89 k-points) on 4 vCPUs (AMD EPYC).", "r²SCAN single point with band energies, 5 runs (8 atoms, 200 k-points): from 7 s (bands at 210 k-points) to 15 s (bands at 320 k-points) on 16 vCPUs (AMD EPYC), summing to 55 s.", "BoltzTraP2, band interpolation and Boltzmann transport, 4 runs (8 atoms, 5 bands): from 3 s (38 irreducible k-points) to 6 s (556 irreducible k-points) on 4 vCPUs (AMD EPYC), summing to 16 s.", "Together these used 17 vCPU-minutes."]}}